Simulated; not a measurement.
{"formula": "La4SnPTe2", "space_group": "P2/m", "property": "electric field gradients and quadrupole couplings", "method": {"name": "r²SCAN+rVV10", "program": "dft", "known_error": "In our tests on 74 crystals, 83 quadrupole couplings of various elements lay typically 10% from the measured ones, and within 25% four times in five, though small ones can be far off."}, "notes": ["The gradients are for atoms at rest. Vzz is the tensor's principal value of largest size. A coupling is the size of eQVzz/h, for the isotope's tabulated quadrupole moment Q (Stone, IAEA, INDC(NDS)-0833, 2021). A site's number counts its element's sites in the structure's order.", "Spin–orbit coupling is left out, which can move the gradients at and beside Sn and Te. In our tests it moved some heavy elements' by next to nothing, and Bi's in Bi₂Se₃ by over half."], "caution": "Some of these results are doubtful; see the notes after them.", "values": {"sites": {"La1": {"Vzz_1e21_V_per_m2": -2.63, "asymmetry": 0.25, "Vzz_axis": "along its bonds to Sn and Te", "isotope": "139La", "quadrupole_coupling_size_MHz": 13.1, "highest_NQR_line_MHz": 2.79}, "La2": {"Vzz_1e21_V_per_m2": 2.42, "asymmetry": 0.32, "Vzz_axis": "along its bonds to P and Te", "isotope": "139La", "quadrupole_coupling_size_MHz": 12.0, "highest_NQR_line_MHz": 2.55}, "Sn": {"Vzz_1e21_V_per_m2": 1.66, "asymmetry": 0.34}, "P": {"Vzz_1e21_V_per_m2": -0.56, "asymmetry": 0.95}, "Te1": {"Vzz_1e21_V_per_m2": 2.44, "asymmetry": 0.9}, "Te2": {"Vzz_1e21_V_per_m2": -2.29, "asymmetry": 0.12}}}, "structure": {"cell": {"a": 7.793, "b": 4.503, "c": 7.912, "beta": 109.15}, "sites": [["La", "2m", 0.2675, 0, 0.7755], ["La", "2n", 0.2535, 0.5, 0.2328], ["Sn", "1a", 0, 0, 0], ["P", "1e", 0.5, 0.5, 0], ["Te", "1f", 0, 0.5, 0.5], ["Te", "1g", 0.5, 0, 0.5]], "relaxed_in": "r²SCAN+rVV10", "starting_structure": "a calculated one from the Alexandria database"}, "ground_state": {"method": "r²SCAN+rVV10", "program": "dft", "energy_above_hull_meV_per_atom": 27, "magnetic_order": "none"}, "notes_on_the_results": {"notes": ["At Sn, P, Te1 and Te2, a coarser mesh of k-points may change the gradient by up to a quarter, or by 0.04 × 10²¹ V/m² where it is small.", "Where the asymmetry is near 1, Vzz's sign and axis say little."]}, "run_times": {"this_property": ["r²SCAN+rVV10 single point with electric field gradients, 2 runs (8 atoms): 22 s (686 k-points) and 36 s (1,458 k-points) on 16 vCPUs (AMD EPYC)."]}}